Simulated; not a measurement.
{"formula": "Sr2LaZn2", "space_group": "P4/mbm", "property": "optical response and colour of a metal", "method": {"name": "r²SCAN", "program": "dft", "known_error": "In our tests on 21 metals, its reflectance near 633 nm missed the measured one by 4 percentage points in the median, but by 19 to 28 in copper, TiN and AuAl₂, and in an earlier test by 38 in VN."}, "notes": ["The spectrum is that of independent particles, without local fields or spin–orbit coupling. The free electrons' damping isn't calculated, but taken as 0.1 eV. The transitions between bands are smeared by 0.1 eV, and their lifetimes, which would smooth peaks and dips, are left out.", "A reflectance is a flat surface's at normal incidence, and the colour is that of its mirror reflection in daylight. They and ε are means over polarisations. The film is free-standing and has that mean ε, and the sunlight is AM1.5G. The sphere is far smaller than the wavelength, and a value for a range is a mean over photon energy. The dip is the lowest clear local minimum from 390 to 750 nm, and its place is only rough.", "r²SCAN misplaces the f levels of La, so the transitions from or to them are unreliable.", "The lowest plasmon is taken as the first energy at which ε₁ rises through zero with an ε₂ under 2, or under 5 if that zero is sharp. The strongest peak of energy loss can lie far higher. Over 8 eV ε₁ often grazes zero, so the plasmon can be many eV wide, and another zero could have counted. Its energy hasn't been tested against measurement."], "structure": {"cell": {"a": 7.827, "c": 5.311}, "sites": [["Sr", "4g", 0.1729, 0.6729, 0], ["La", "2b", 0, 0, 0.5], ["Zn", "4h", 0.3865, 0.8865, 0.5]], "relaxed_in": "r²SCAN", "starting_structure": "a calculated one from the Alexandria database"}, "values": {"unscreened_plasma_energy_of_free_electrons_eV": 2.91, "least_unscreened_plasma_energy_over_polarisations_eV": 2.48, "polarisation_of_plasmon_and_onset": "across c", "lowest_plasmon_eV": 9.97, "interband_onset_eV": null, "reflectance_percent": {"450 nm": 49, "550 nm": 63, "633 nm": 61, "650 nm": 60}, "permittivity_at_633_nm": {"ε1": -7.9, "ε2": 16}, "dip_in_reflectance": {"wavelength_nm": 690, "reflectance_percent": 57}, "interband_ε2": {"0.5 eV": 63, "0.75 eV": 34, "1 eV": 28, "1.25 eV": 26, "1.5 eV": 18, "2 eV": 15, "3 eV": 5.9, "5 eV": 4.1}, "plasmonic_quality_−ε1/ε2_at_633_nm": 0.5, "colour_CIELAB": {"L*": 83, "a*": -1, "b*": 10, "C*": 10}, "sunlight_absorbed_by_an_opaque_piece_percent": 39, "daylight_through_a_10_nm_film_percent": 38, "width_of_hyperbolic_range_eV": 0.0, "absorption_of_a_small_sphere_in_water_um2_per_um3": {"400 to 700 nm": 31, "700 to 1350 nm": 6.8}, "mean_interband_ε2_from_800_to_2500_nm": 31}, "ground_state": {"method": "r²SCAN", "program": "dft", "energy_above_hull_meV_per_atom": 100, "magnetic_order": "none"}, "notes_on_the_results": {"notes": ["The free electrons' plasma energy is 2.91 eV (3.1 across c and 2.5 along c). The plasmon is given for light polarised across c, where the crystal conducts best. With the transitions between bands, the lowest plasmon lies at 9.97 eV, where that polarisation's ε₁ rises through zero and ε₂, with the free electrons' part, is 0.53. By axis, the lowest plasmons are: none under 8 eV across c and 4.04 eV (a zero at 0.91 eV is too damped) along c.", "Up to 8 eV, the mean ε₂ of the transitions between bands has local peaks of 6.2 at 3.6 eV and 4.3 at 4.9 eV. For light polarised across c, the ε₂ of the transitions between bands is already over 1 at 0.3 eV, the lowest energy that is looked at, so no onset is given. A clear window, in which it stays under 1 just above the plasmon, is looked for only where the plasmon lies under 5 eV.", "At 633 nm, depending on the polarisation, it reflects 64% across c and 57% along c, a contrast of 7 points.", "Between 0.5 and 5 eV, a small sphere of it in water absorbs with its most prominent peak at 4.15 eV, where its cross-section for each volume is 130 μm² per μm³ and ε is −2.8 + 2.3i for the polarisation that absorbs most. The sphere's plasmon needs ε₁ near −3.5 and a small ε₂.", "From 4.05 eV to 5.41 eV, ε₁ is negative for one polarisation and positive for another, and that is the widest of several such stretches. But to count as hyperbolic it has to be larger in size than ε₂ in both, and no such range is 0.05 eV wide. Within that stretch it comes nearest at 4.30 eV, where ε is −1.8 + 2.2i across c and 2.4 + 2.8i along c."]}, "run_times": {"this_property": ["r²SCAN single point with independent-particle optics (10 atoms, 180 k-points, 45-point k-mesh for the optics, 187 bands, k·p interpolation between the k-points): 70 s on 4 vCPUs (Intel Xeon)."]}}